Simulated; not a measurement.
{"formula": "Rb3Ac2BiS6", "space_group": "C2/m", "property": "point defect", "of": {"defect": "Ho on Bi's site"}, "method": {"name": "HSE06 supercell at one k-point, with the atoms held where r²SCAN+rVV10 left them after a search in PBEsol, and corrected for its size, with the 4f electrons of Ho held in the core, as many as Ho³⁺ has", "program": "VASP 6.6.1, with our DFT code for the band gap and the permittivities, and pydefect 0.10.1 for the correction", "known_error": "This sort of defect wasn't checked systematically, but donors' levels deeper than 0.1 eV were 0.3 eV from measured ones on average, and anion vacancies' 0.5 eV; any level at which the 4f shell of Ho gains or loses an electron is missing, and so is any charge that needs one."}, "notes": ["Charges from +2 to −2 were calculated, in a supercell of 48 atoms whose images lie 11.8 Å apart. There, at one mean-value k-point, away from Γ, VASP relaxed 17 defect structures with PBEsol, and then, with r²SCAN+rVV10, the best at each charge that the defect held. A relaxation stops, often at its first step in the second functional, once it is predicted to gain under 4 meV more in the first or 8 meV in the second, and that gain is counted. One that runs out of steps may have up to 50 meV left. The size correction (after Kumagai and Oba) uses a static permittivity of 9 to 22 by axis.", "An electron that might trap itself beside it wasn't sought. This Ho has no valence electron left to give once the defect's charge is 0, so at +2 the further holes are on the host's atoms. Only the nearest neighbours are listed, so longer bonds may be left out.", "In such a compound of Bi, HSE06's gap may be too wide as well as too narrow, and the levels' depths err with it.", "The remaining notes are on the crystal's structure and ground state.", "Without spin–orbit coupling, the gap in r²SCAN+rVV10 of a compound of Pb, Bi or Po can be far wider than the real one, as it is in PbTe and Bi₂Te₃.", "With spin–orbit coupling a gap in r²SCAN+rVV10 is usually too narrow, so it needn't be nearer the real one than the gap without."], "caution": "Some of these results are doubtful; see the notes after them.", "structure": {"cell": {"a": 7.508, "b": 13.004, "c": 8.04, "beta": 108.14}, "sites": [["Rb", "2a", 0, 0, 0], ["Rb", "4g", 0, 0.3337, 0], ["Bi", "2d", 0, 0.5, 0.5], ["Ac", "4h", 0, 0.1667, 0.5], ["S", "4i", 0.2467, 0, 0.7055], ["S", "8j", 0.2295, 0.3391, 0.7059]], "relaxed_in": "r²SCAN+rVV10", "starting_structure": "a calculated one from the Alexandria database"}, "values": {"host_band_gap_eV": 3.76, "stable_charges": null, "transition_levels": [{"charges": "+2/0", "above_valence_band_eV": null, "below_conduction_band_eV": null}]}, "ground_state": {"method": "r²SCAN+rVV10", "program": "our DFT code", "energy_above_hull_meV_per_atom": 3, "magnetic_order": "none"}, "notes_on_the_results": {"notes": ["VASP then ran HSE06 on five of the defect's structures and on the perfect cell, with the atoms held. Those are the states that were stable in r²SCAN or might become so, and the hybrid hasn't tested any other charge. The valence-band top is the perfect cell's highest level, moved by r²SCAN's step from its k-point to the true top, and the gap of 3.8 eV is HSE06's by our DFT code. These values leave out spin–orbit coupling, which narrows the ground state's gap by 0.53 eV.", "The study in r²SCAN has these doubts. A hole traps itself beside it by 0.23 eV, and in the perfect crystal by 0.32 eV, so the defect hardly binds it, and the energy and levels at a charge of +1 aren't counted. The hybrid ran only on its structures, so a level beside a charge of +1 isn't settled here either.", "A carrier is widely spread in the hybrid. In so small a cell its exchange with itself and the size correction then make its level too deep, so that isn't settled.", "A charge of −1 isn't counted, since its last carriers are probably the band's own, which only so small a cell holds near the defect.", "As the Fermi level rises through the gap, the defect's charge seems to go from +2 to 0, then −1. (+2/0) isn't settled, and came out 0.28 eV above the valence-band top and 3.48 eV below the conduction-band bottom. It takes more than one electron at once (negative U), and there the charge +1 lies 0.42 eV higher. (0/−1) isn't settled, and came out 3.75 eV above the valence-band top and 0.01 eV below the conduction-band bottom.", "Counting from the valence-band top, the study from r²SCAN+rVV10's energies, in the same gap, has (+1/0) at 0.23 eV. That study's energy at a charge of +1 isn't plain r²SCAN's, whose self-interaction tends to spread a carrier. The trapped hole's energy is taken from its orbital, as calculated in the same structure without that carrier. Not all of that study's levels are settled.", "At a charge of 0, it has 6 S at 2.80 Å, where Bi had 6 S at 2.88 Å. At a charge of −1, with one unpaired electron and 35% of the atoms' spin on one Ho and two Ac, it has 6 S at 2.79 Å, where Bi had 6 S at 2.88 Å. At a charge of +2, it has 6 S at 2.61 to 2.79 Å, where Bi had 6 S at 2.88 Å, and lies 0.5 Å off the site, and 2 S atoms have moved 0.9 Å towards the defect's site, and two S have formed a bond of 2.14 Å.", "At a charge of −1 a carrier has a wide orbital, which in so small a cell gains up to 0.09 eV too much by exchange with itself, so it may be bound that much less.", "The 4f electrons of Ho are held in the core, so any band edge, level or trapping that they would bring is left out. That near the valence-band top, and at so high a charge, (+2/0) may not lie in the gap at all, given the error of the correction for the cell's size."]}, "run_times": {"this_property": ["Our DFT code, r²SCAN single point, 2 runs (12 atoms): 9 s (3×3×3 k-mesh) and 23 s (5×5×5 k-mesh) on 4 vCPUs (AMD EPYC).", "Our DFT code, r²SCAN single point with band energies, 3 runs (12 atoms, 3×3×3 k-mesh): from 13 s (bands at 75 k-points) to 14 s (bands at 78 k-points) on 16 vCPUs (AMD EPYC), summing to 40 s.", "Our DFT code, r²SCAN single point with band energies (12 atoms, 63 k-points, bands at 4 k-points): 28 s on 4 vCPUs (AMD EPYC).", "Our DFT code, HSE06 single point with band energies (12 atoms, 18 k-points, bands at 6 k-points): 3.9 min on 16 vCPUs (AMD EPYC).", "Our DFT code, r²SCAN DFPT Γ-point phonons, permittivity and Born charges with their ground state (12 atoms, 3×3×3 k-mesh, 4×4×4 k-mesh for the field's response in a reduced basis, 384-point k-mesh for the sum of the electric susceptibility): 3.8 min on 16 vCPUs (AMD EPYC).", "pydefect, finite-size charge corrections, 24 runs: 1 to 4 s each on 4 vCPUs, summing to 57 s.", "Its runs, timed or not, include those on the perfect crystal, and the semilocal search for the defect's structures."]}}